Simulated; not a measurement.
{"formula": "Ti3MoNi", "space_group": "Cmcm", "property": "optical response and colour of a metal", "method": {"name": "r²SCAN", "program": "dft", "known_error": "In our tests on 21 metals, its reflectance near 633 nm missed the measured one by 4 percentage points in the median, but by 19 to 28 in copper, TiN and AuAl₂, and in an earlier test by 38 in VN."}, "notes": ["The spectrum is that of independent particles, without local fields or spin–orbit coupling. The free electrons' damping isn't calculated, but taken as 0.1 eV. The transitions between bands are smeared by 0.1 eV, and their lifetimes, which would smooth peaks and dips, are left out.", "A reflectance is a flat surface's at normal incidence, and the colour is that of its mirror reflection in daylight. They and ε are means over polarisations. The film is free-standing and has that mean ε, and the sunlight is AM1.5G. The sphere is far smaller than the wavelength, and a value for a range is a mean over photon energy.", "The lowest plasmon is taken as the first energy at which ε₁ rises through zero with an ε₂ under 2, or under 5 if that zero is sharp. The strongest peak of energy loss can lie far higher. Over 8 eV ε₁ often grazes zero, so the plasmon can be many eV wide, and another zero could have counted. Its energy hasn't been tested against measurement."], "structure": {"cell": {"a": 4.345, "b": 15.725, "c": 4.352}, "sites": [["Ti", "4c", 0, 0.0568, 0.25], ["Ti", "4c", 0, 0.2497, 0.25], ["Ti", "4c", 0, 0.4421, 0.25], ["Mo", "4c", 0, 0.8474, 0.25], ["Ni", "4c", 0, 0.6511, 0.25]], "relaxed_in": "r²SCAN", "starting_structure": "a calculated one from the Alexandria database"}, "values": {"unscreened_plasma_energy_of_free_electrons_eV": 2.93, "least_unscreened_plasma_energy_over_polarisations_eV": 2.01, "polarisation_of_plasmon_and_onset": "along c", "lowest_plasmon_eV": 10.38, "interband_onset_eV": null, "reflectance_percent": {"450 nm": 59, "550 nm": 60, "633 nm": 63, "650 nm": 63}, "permittivity_at_633_nm": {"ε1": -3.5, "ε2": 32}, "interband_ε2": {"0.5 eV": 97, "0.75 eV": 80, "1 eV": 54, "1.25 eV": 44, "1.5 eV": 41, "2 eV": 32, "3 eV": 21, "5 eV": 11}, "plasmonic_quality_−ε1/ε2_at_633_nm": 0.11, "colour_CIELAB": {"L*": 82, "a*": 2, "b*": 1, "C*": 2}, "sunlight_absorbed_by_an_opaque_piece_percent": 36, "daylight_through_a_10_nm_film_percent": 15, "width_of_hyperbolic_range_eV": 0.0, "absorption_of_a_small_sphere_in_water_um2_per_um3": {"400 to 700 nm": 10, "700 to 1350 nm": 3.3}, "mean_interband_ε2_from_800_to_2500_nm": 61}, "ground_state": {"method": "r²SCAN", "program": "dft", "energy_above_hull_meV_per_atom": 16, "magnetic_order": "none"}, "notes_on_the_results": {"notes": ["The free electrons' plasma energy is 2.93 eV (3.3 along a, 2.0 along b and 3.3 along c). The plasmon is given for light polarised along c, where the crystal conducts best. That polarisation's ε₁ first rises through zero at 0.96 eV, but with an ε₂ of 49 that is too damped to count as a plasmon. The lowest zero that is sharp, or has little loss, is the plasmon at 10.38 eV.", "For light polarised along c, the ε₂ of the transitions between bands is already over 1 at 0.3 eV, the lowest energy that is looked at, so no onset is given. A clear window, in which it stays under 1 just above the plasmon, is looked for only where the plasmon lies under 5 eV.", "The absorption of a small sphere of it in water has no strong, clear peak between 0.5 and 5 eV, but rises to 44 μm² per μm³ by 5 eV. The sphere's plasmon needs ε₁ near −3.5 and a small ε₂.", "From 0.3 eV, the lowest energy that is looked at, to 1.73 eV, ε₁ is negative for one polarisation and positive for another. But to count as hyperbolic it has to be larger in size than ε₂ in both, and no such range is 0.05 eV wide. Within that stretch it comes nearest at 0.30 eV, where ε is −42 + 151i along a, 34 + 125i along b and −42 + 155i along c."]}, "run_times": {"this_property": ["r²SCAN single point with independent-particle optics (10 atoms, 400 k-points, 100-point k-mesh for the optics, 165 bands, k·p interpolation between the k-points): 2.3 min on 4 vCPUs (AMD EPYC)."]}}